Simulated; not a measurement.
{"series": "dissociative adsorption, as the site's atoms change (reaction: PH₃(g) → PH₂* + H*; crystal: Si; face: (001)-2×1; cover of the other sites: none; site: the two atoms of one dimer)", "what_changes": "the site's atoms", "about": "These values are gathered from the members' own records, and the series may have further members that aren't given here. A pair of members is compared in the methods that have both. The methods disagree on it if two put it in opposite orders, each by more than any stated margin, and it's otherwise too close to tell if one is within that margin. Signs are counted likewise. A percentage is null where the mean size is within the margin. Agreement between methods doesn't show that they're right.", "quantities": [{"quantity": "the barrier from the lowest earlier minimum on the surface to the saddle, in eV", "methods_and_checks": ["Plane-wave PAW DFT on slabs in the DFT code, with no zero-point terms. A learned potential proposed the structures, r²SCAN+rVV10 converged them, and any other method is a single point on those. This sort of step missed our check against measurements. Against 3 measured activation energies of hydrides' and HCl's sticking on Si(001) and Ge(001), with zero-point terms added and the lowest of our mechanisms for each, r²SCAN+rVV10 was off by 0.33 eV on average (98% of their mean size), and too low in each. On the same structures the error was 0.26 eV (77%) in HSE06-D3(BJ), 0.21 eV (62%) in rev-vdW-DF2, 0.19 eV (57%) in RPBE. An apparent activation energy of sticking is only a rough measure of the saddle's energy from the gas. RPBE has no dispersion term, so can put a state that dispersion binds, as it does a large adsorbed molecule, far too high. The methods' agreement is therefore also counted without it."], "members": [{"member": "at the two atoms of one dimer (bare Ge and bare Ge)", "note": "Its own record lists a doubt.", "r²SCAN+rVV10": 1.06, "HSE06-D3(BJ)": 1.19, "rev-vdW-DF2": 1.1, "RPBE": 1.1}, {"member": "at the two atoms of one dimer (bare Si and bare As)", "note": "Its own record lists a doubt. The program warned of one of its states in HSE06-D3(BJ).", "r²SCAN+rVV10": 1.33, "HSE06-D3(BJ)": 1.45, "rev-vdW-DF2": 1.19, "RPBE": 1.2}, {"member": "at the two atoms of one dimer (bare Si and bare C)", "note": "Its own record lists a doubt.", "r²SCAN+rVV10": 1.01, "HSE06-D3(BJ)": 1.02, "rev-vdW-DF2": 0.96, "RPBE": 0.96}, {"member": "at the two atoms of one dimer (bare Si and bare Ga)", "note": "Its own record lists a doubt. Its reaction energy is for the product in which PH₂ goes to the Ga atom and H to the Si atom, and its other values are for a path on which PH₂ goes to the Si atom and H to the Ga atom.", "r²SCAN+rVV10": 1.19, "HSE06-D3(BJ)": 1.28, "rev-vdW-DF2": 1.08, "RPBE": 1.08}, {"member": "at the two atoms of one dimer (bare Si and bare Ge)", "r²SCAN+rVV10": 0.87, "HSE06-D3(BJ)": 1.0, "rev-vdW-DF2": 0.89, "RPBE": 0.87}, {"member": "at the two atoms of one dimer (bare Si and bare P)", "note": "Its own record lists a doubt. The program warned of one of its states in HSE06-D3(BJ).", "r²SCAN+rVV10": 1.09, "HSE06-D3(BJ)": 1.2, "rev-vdW-DF2": 0.97, "RPBE": 1.0}, {"member": "at the two atoms of one dimer (bare Si and bare Sb)", "note": "Its own record lists a doubt. Its reaction energy is for the product in which PH₂ goes to the Sb atom and H to the Si atom, and its other values are for a path on which PH₂ goes to the Si atom and H to the Sb atom. The program warned of one of its states in HSE06-D3(BJ).", "r²SCAN+rVV10": 1.45, "HSE06-D3(BJ)": 1.57, "rev-vdW-DF2": 1.3, "RPBE": 1.32}, {"member": "at the two atoms of one dimer (bare Si and bare Si)", "r²SCAN+rVV10": 0.71, "HSE06-D3(BJ)": 0.79, "rev-vdW-DF2": 0.69, "RPBE": 0.67}, {"member": "at the two atoms of one dimer (bare Si and bare Sn)", "note": "Its own record lists a doubt. Its reaction energy is for the product in which PH₂ goes to the Sn atom and H to the Si atom, and its other values are for a path on which PH₂ goes to the Si atom and H to the Sn atom.", "r²SCAN+rVV10": 1.12, "HSE06-D3(BJ)": 1.27, "rev-vdW-DF2": 1.12, "RPBE": 1.11}], "agreement": {"margin": 0.03, "all methods but RPBE": {"on_each_member's_sign": {"agree": 9, "disagree": 0}, "on_each_pair's_order": {"agree": 29, "disagree": 1, "too_close_to_tell": 6}}, "all methods": {"on_each_member's_sign": {"agree": 9, "disagree": 0}, "on_each_pair's_order": {"agree": 29, "disagree": 1, "too_close_to_tell": 6}}, "HSE06-D3(BJ) against r²SCAN+rVV10": {"on_each_member's_sign": {"agree": 9, "disagree": 0}, "on_each_pair's_order": {"agree": 32, "disagree": 0, "too_close_to_tell": 4}, "mean_difference": 0.104, "mean_absolute_difference_as_percent_of_the_mean_size": 9.6, "mean_absolute_difference_in_changes_between_members_as_percent_of_their_mean_size": 16.8}, "rev-vdW-DF2 against r²SCAN+rVV10": {"on_each_member's_sign": {"agree": 9, "disagree": 0}, "on_each_pair's_order": {"agree": 30, "disagree": 1, "too_close_to_tell": 5}, "mean_difference": -0.0589, "mean_absolute_difference_as_percent_of_the_mean_size": 6.6, "mean_absolute_difference_in_changes_between_members_as_percent_of_their_mean_size": 33.0}, "RPBE against r²SCAN+rVV10": {"on_each_member's_sign": {"agree": 9, "disagree": 0}, "on_each_pair's_order": {"agree": 31, "disagree": 0, "too_close_to_tell": 5}, "mean_difference": -0.0578, "mean_absolute_difference_as_percent_of_the_mean_size": 6.1, "mean_absolute_difference_in_changes_between_members_as_percent_of_their_mean_size": 27.7}}}, {"quantity": "the largest rise on the whole way from the reactants to the products, any desorption included, in eV", "methods_and_checks": ["Plane-wave PAW DFT on slabs in the DFT code, with no zero-point terms. A learned potential proposed the structures, r²SCAN+rVV10 converged them, and any other method is a single point on those. This sort of step missed our check against measurements. Against 3 measured activation energies of hydrides' and HCl's sticking on Si(001) and Ge(001), with zero-point terms added and the lowest of our mechanisms for each, r²SCAN+rVV10 was off by 0.33 eV on average (98% of their mean size), and too low in each. On the same structures the error was 0.26 eV (77%) in HSE06-D3(BJ), 0.21 eV (62%) in rev-vdW-DF2, 0.19 eV (57%) in RPBE. An apparent activation energy of sticking is only a rough measure of the saddle's energy from the gas. RPBE has no dispersion term, so can put a state that dispersion binds, as it does a large adsorbed molecule, far too high. The methods' agreement is therefore also counted without it."], "members": [{"member": "at the two atoms of one dimer (bare Ge and bare Ge)", "note": "Its own record lists a doubt.", "r²SCAN+rVV10": 1.06, "HSE06-D3(BJ)": 1.19, "rev-vdW-DF2": 1.1, "RPBE": 1.1}, {"member": "at the two atoms of one dimer (bare Si and bare As)", "note": "Its own record lists a doubt. The program warned of one of its states in HSE06-D3(BJ).", "r²SCAN+rVV10": 1.33, "HSE06-D3(BJ)": 1.45, "rev-vdW-DF2": 1.19, "RPBE": 1.2}, {"member": "at the two atoms of one dimer (bare Si and bare C)", "note": "Its own record lists a doubt.", "r²SCAN+rVV10": 1.01, "HSE06-D3(BJ)": 1.02, "rev-vdW-DF2": 0.96, "RPBE": 0.96}, {"member": "at the two atoms of one dimer (bare Si and bare Ga)", "note": "Its own record lists a doubt. Its reaction energy is for the product in which PH₂ goes to the Ga atom and H to the Si atom, and its other values are for a path on which PH₂ goes to the Si atom and H to the Ga atom.", "r²SCAN+rVV10": 1.19, "HSE06-D3(BJ)": 1.28, "rev-vdW-DF2": 1.08, "RPBE": 1.08}, {"member": "at the two atoms of one dimer (bare Si and bare Ge)", "r²SCAN+rVV10": 0.87, "HSE06-D3(BJ)": 1.0, "rev-vdW-DF2": 0.89, "RPBE": 0.87}, {"member": "at the two atoms of one dimer (bare Si and bare P)", "note": "Its own record lists a doubt. The program warned of one of its states in HSE06-D3(BJ).", "r²SCAN+rVV10": 1.09, "HSE06-D3(BJ)": 1.2, "rev-vdW-DF2": 0.97, "RPBE": 1.0}, {"member": "at the two atoms of one dimer (bare Si and bare Sb)", "note": "Its own record lists a doubt. Its reaction energy is for the product in which PH₂ goes to the Sb atom and H to the Si atom, and its other values are for a path on which PH₂ goes to the Si atom and H to the Sb atom. The program warned of one of its states in HSE06-D3(BJ).", "r²SCAN+rVV10": 1.45, "HSE06-D3(BJ)": 1.57, "rev-vdW-DF2": 1.3, "RPBE": 1.32}, {"member": "at the two atoms of one dimer (bare Si and bare Si)", "r²SCAN+rVV10": 0.71, "HSE06-D3(BJ)": 0.79, "rev-vdW-DF2": 0.69, "RPBE": 0.67}, {"member": "at the two atoms of one dimer (bare Si and bare Sn)", "note": "Its own record lists a doubt. Its reaction energy is for the product in which PH₂ goes to the Sn atom and H to the Si atom, and its other values are for a path on which PH₂ goes to the Si atom and H to the Sn atom.", "r²SCAN+rVV10": 1.12, "HSE06-D3(BJ)": 1.27, "rev-vdW-DF2": 1.12, "RPBE": 1.11}], "agreement": {"margin": 0.03, "all methods but RPBE": {"on_each_member's_sign": {"agree": 9, "disagree": 0}, "on_each_pair's_order": {"agree": 29, "disagree": 1, "too_close_to_tell": 6}}, "all methods": {"on_each_member's_sign": {"agree": 9, "disagree": 0}, "on_each_pair's_order": {"agree": 29, "disagree": 1, "too_close_to_tell": 6}}, "HSE06-D3(BJ) against r²SCAN+rVV10": {"on_each_member's_sign": {"agree": 9, "disagree": 0}, "on_each_pair's_order": {"agree": 32, "disagree": 0, "too_close_to_tell": 4}, "mean_difference": 0.104, "mean_absolute_difference_as_percent_of_the_mean_size": 9.6, "mean_absolute_difference_in_changes_between_members_as_percent_of_their_mean_size": 16.8}, "rev-vdW-DF2 against r²SCAN+rVV10": {"on_each_member's_sign": {"agree": 9, "disagree": 0}, "on_each_pair's_order": {"agree": 30, "disagree": 1, "too_close_to_tell": 5}, "mean_difference": -0.0589, "mean_absolute_difference_as_percent_of_the_mean_size": 6.6, "mean_absolute_difference_in_changes_between_members_as_percent_of_their_mean_size": 33.0}, "RPBE against r²SCAN+rVV10": {"on_each_member's_sign": {"agree": 9, "disagree": 0}, "on_each_pair's_order": {"agree": 31, "disagree": 0, "too_close_to_tell": 5}, "mean_difference": -0.0578, "mean_absolute_difference_as_percent_of_the_mean_size": 6.1, "mean_absolute_difference_in_changes_between_members_as_percent_of_their_mean_size": 27.7}}}, {"quantity": "the saddle's energy from the gas, in eV", "methods_and_checks": ["Plane-wave PAW DFT on slabs in the DFT code, with no zero-point terms. A learned potential proposed the structures, r²SCAN+rVV10 converged them, and any other method is a single point on those. This sort of step missed our check against measurements. Against 3 measured activation energies of hydrides' and HCl's sticking on Si(001) and Ge(001), with zero-point terms added and the lowest of our mechanisms for each, r²SCAN+rVV10 was off by 0.33 eV on average (98% of their mean size), and too low in each. On the same structures the error was 0.26 eV (77%) in HSE06-D3(BJ), 0.21 eV (62%) in rev-vdW-DF2, 0.19 eV (57%) in RPBE. An apparent activation energy of sticking is only a rough measure of the saddle's energy from the gas. RPBE has no dispersion term, so can put a state that dispersion binds, as it does a large adsorbed molecule, far too high. The methods' agreement is therefore also counted without it."], "members": [{"member": "at the two atoms of one dimer (bare Ge and bare Ge)", "note": "Its own record lists a doubt.", "r²SCAN+rVV10": -0.24, "HSE06-D3(BJ)": -0.22, "rev-vdW-DF2": -0.03, "RPBE": 0.4}, {"member": "at the two atoms of one dimer (bare Si and bare As)", "note": "Its own record lists a doubt. The program warned of one of its states in HSE06-D3(BJ).", "r²SCAN+rVV10": 0.02, "HSE06-D3(BJ)": 0.01, "rev-vdW-DF2": 0.05, "RPBE": 0.49}, {"member": "at the two atoms of one dimer (bare Si and bare C)", "note": "Its own record lists a doubt.", "r²SCAN+rVV10": -0.28, "HSE06-D3(BJ)": -0.4, "rev-vdW-DF2": -0.17, "RPBE": 0.25}, {"member": "at the two atoms of one dimer (bare Si and bare Ga)", "note": "Its own record lists a doubt. Its reaction energy is for the product in which PH₂ goes to the Ga atom and H to the Si atom, and its other values are for a path on which PH₂ goes to the Si atom and H to the Ga atom.", "r²SCAN+rVV10": -0.02, "HSE06-D3(BJ)": -0.04, "rev-vdW-DF2": 0.03, "RPBE": 0.44}, {"member": "at the two atoms of one dimer (bare Si and bare Ge)", "r²SCAN+rVV10": -0.49, "HSE06-D3(BJ)": -0.48, "rev-vdW-DF2": -0.31, "RPBE": 0.12}, {"member": "at the two atoms of one dimer (bare Si and bare P)", "note": "Its own record lists a doubt. The program warned of one of its states in HSE06-D3(BJ).", "r²SCAN+rVV10": -0.12, "HSE06-D3(BJ)": -0.14, "rev-vdW-DF2": -0.09, "RPBE": 0.35}, {"member": "at the two atoms of one dimer (bare Si and bare Sb)", "note": "Its own record lists a doubt. Its reaction energy is for the product in which PH₂ goes to the Sb atom and H to the Si atom, and its other values are for a path on which PH₂ goes to the Si atom and H to the Sb atom. The program warned of one of its states in HSE06-D3(BJ).", "r²SCAN+rVV10": 0.22, "HSE06-D3(BJ)": 0.2, "rev-vdW-DF2": 0.24, "RPBE": 0.69}, {"member": "at the two atoms of one dimer (bare Si and bare Si)", "r²SCAN+rVV10": -0.59, "HSE06-D3(BJ)": -0.63, "rev-vdW-DF2": -0.45, "RPBE": -0.04}, {"member": "at the two atoms of one dimer (bare Si and bare Sn)", "note": "Its own record lists a doubt. Its reaction energy is for the product in which PH₂ goes to the Sn atom and H to the Si atom, and its other values are for a path on which PH₂ goes to the Si atom and H to the Sn atom.", "r²SCAN+rVV10": -0.31, "HSE06-D3(BJ)": -0.27, "rev-vdW-DF2": -0.12, "RPBE": 0.31}], "agreement": {"margin": 0.03, "all methods but RPBE": {"on_each_member's_sign": {"agree": 6, "disagree": 0, "too_close_to_tell": 3}, "on_each_pair's_order": {"agree": 32, "disagree": 1, "too_close_to_tell": 3}}, "all methods": {"on_each_member's_sign": {"agree": 2, "disagree": 6, "too_close_to_tell": 1}, "on_each_pair's_order": {"agree": 32, "disagree": 1, "too_close_to_tell": 3}}, "HSE06-D3(BJ) against r²SCAN+rVV10": {"on_each_member's_sign": {"agree": 7, "disagree": 0, "too_close_to_tell": 2}, "on_each_pair's_order": {"agree": 35, "disagree": 0, "too_close_to_tell": 1}, "mean_difference": -0.0178, "mean_absolute_difference_as_percent_of_the_mean_size": 13.1, "mean_absolute_difference_in_changes_between_members_as_percent_of_their_mean_size": 16.2}, "rev-vdW-DF2 against r²SCAN+rVV10": {"on_each_member's_sign": {"agree": 6, "disagree": 0, "too_close_to_tell": 3}, "on_each_pair's_order": {"agree": 32, "disagree": 1, "too_close_to_tell": 3}, "mean_difference": 0.107, "mean_absolute_difference_as_percent_of_the_mean_size": 41.9, "mean_absolute_difference_in_changes_between_members_as_percent_of_their_mean_size": 29.6}, "RPBE against r²SCAN+rVV10": {"on_each_member's_sign": {"agree": 2, "disagree": 5, "too_close_to_tell": 2}, "on_each_pair's_order": {"agree": 34, "disagree": 1, "too_close_to_tell": 1}, "mean_difference": 0.536, "mean_absolute_difference_as_percent_of_the_mean_size": 210.5, "mean_absolute_difference_in_changes_between_members_as_percent_of_their_mean_size": 27.8}}}, {"quantity": "the adsorption energy, in eV", "methods_and_checks": ["Plane-wave PAW DFT on slabs in the DFT code, with no zero-point terms. A learned potential proposed the structures, r²SCAN+rVV10 converged them, and any other method is a single point on those. This sort of step missed our check against measurements. Against 3 measured activation energies of hydrides' and HCl's sticking on Si(001) and Ge(001), with zero-point terms added and the lowest of our mechanisms for each, r²SCAN+rVV10 was off by 0.33 eV on average (98% of their mean size), and too low in each. On the same structures the error was 0.26 eV (77%) in HSE06-D3(BJ), 0.21 eV (62%) in rev-vdW-DF2, 0.19 eV (57%) in RPBE. An apparent activation energy of sticking is only a rough measure of the saddle's energy from the gas. RPBE has no dispersion term, so can put a state that dispersion binds, as it does a large adsorbed molecule, far too high. The methods' agreement is therefore also counted without it."], "members": [{"member": "at the two atoms of one dimer (bare Ge and bare Ge)", "note": "Its own record lists a doubt.", "r²SCAN+rVV10": -1.29, "HSE06-D3(BJ)": -1.42, "rev-vdW-DF2": -1.13, "RPBE": -0.7}, {"member": "at the two atoms of one dimer (bare Si and bare As)", "note": "Its own record lists a doubt.", "r²SCAN+rVV10": -1.31, "HSE06-D3(BJ)": -1.44, "rev-vdW-DF2": -1.15, "RPBE": -0.72}, {"member": "at the two atoms of one dimer (bare Si and bare C)", "note": "Its own record lists a doubt.", "r²SCAN+rVV10": -1.29, "HSE06-D3(BJ)": -1.41, "rev-vdW-DF2": -1.13, "RPBE": -0.71}, {"member": "at the two atoms of one dimer (bare Si and bare Ga)", "note": "Its own record lists a doubt. Its reaction energy is for the product in which PH₂ goes to the Ga atom and H to the Si atom, and its other values are for a path on which PH₂ goes to the Si atom and H to the Ga atom.", "r²SCAN+rVV10": -1.22, "HSE06-D3(BJ)": -1.32, "rev-vdW-DF2": -1.05, "RPBE": -0.64}, {"member": "at the two atoms of one dimer (bare Si and bare Ge)", "r²SCAN+rVV10": -1.36, "HSE06-D3(BJ)": -1.48, "rev-vdW-DF2": -1.19, "RPBE": -0.75}, {"member": "at the two atoms of one dimer (bare Si and bare P)", "note": "Its own record lists a doubt.", "r²SCAN+rVV10": -1.21, "HSE06-D3(BJ)": -1.34, "rev-vdW-DF2": -1.06, "RPBE": -0.65}, {"member": "at the two atoms of one dimer (bare Si and bare Sb)", "note": "Its own record lists a doubt. Its reaction energy is for the product in which PH₂ goes to the Sb atom and H to the Si atom, and its other values are for a path on which PH₂ goes to the Si atom and H to the Sb atom.", "r²SCAN+rVV10": -1.23, "HSE06-D3(BJ)": -1.38, "rev-vdW-DF2": -1.07, "RPBE": -0.63}, {"member": "at the two atoms of one dimer (bare Si and bare Si)", "r²SCAN+rVV10": -1.3, "HSE06-D3(BJ)": -1.42, "rev-vdW-DF2": -1.14, "RPBE": -0.71}, {"member": "at the two atoms of one dimer (bare Si and bare Sn)", "note": "Its own record lists a doubt. Its reaction energy is for the product in which PH₂ goes to the Sn atom and H to the Si atom, and its other values are for a path on which PH₂ goes to the Si atom and H to the Sn atom.", "r²SCAN+rVV10": -1.43, "HSE06-D3(BJ)": -1.54, "rev-vdW-DF2": -1.24, "RPBE": -0.8}], "agreement": {"margin": 0.03, "all methods but RPBE": {"on_each_member's_sign": {"agree": 9, "disagree": 0}, "on_each_pair's_order": {"agree": 26, "disagree": 0, "too_close_to_tell": 10}}, "all methods": {"on_each_member's_sign": {"agree": 9, "disagree": 0}, "on_each_pair's_order": {"agree": 25, "disagree": 0, "too_close_to_tell": 11}}, "HSE06-D3(BJ) against r²SCAN+rVV10": {"on_each_member's_sign": {"agree": 9, "disagree": 0}, "on_each_pair's_order": {"agree": 26, "disagree": 0, "too_close_to_tell": 10}, "mean_difference": -0.123, "mean_absolute_difference_as_percent_of_the_mean_size": 9.5, "mean_absolute_difference_in_changes_between_members_as_percent_of_their_mean_size": 19.7}, "rev-vdW-DF2 against r²SCAN+rVV10": {"on_each_member's_sign": {"agree": 9, "disagree": 0}, "on_each_pair's_order": {"agree": 27, "disagree": 0, "too_close_to_tell": 9}, "mean_difference": 0.164, "mean_absolute_difference_as_percent_of_the_mean_size": 12.7, "mean_absolute_difference_in_changes_between_members_as_percent_of_their_mean_size": 14.3}, "RPBE against r²SCAN+rVV10": {"on_each_member's_sign": {"agree": 9, "disagree": 0}, "on_each_pair's_order": {"agree": 26, "disagree": 0, "too_close_to_tell": 10}, "mean_difference": 0.592, "mean_absolute_difference_as_percent_of_the_mean_size": 45.8, "mean_absolute_difference_in_changes_between_members_as_percent_of_their_mean_size": 27.9}}}, {"quantity": "the reaction energy, in eV", "methods_and_checks": ["Plane-wave PAW DFT on slabs in the DFT code, with no zero-point terms. A learned potential proposed the structures, r²SCAN+rVV10 converged them, and any other method is a single point on those. This sort of step missed our check against measurements. Against 3 measured activation energies of hydrides' and HCl's sticking on Si(001) and Ge(001), with zero-point terms added and the lowest of our mechanisms for each, r²SCAN+rVV10 was off by 0.33 eV on average (98% of their mean size), and too low in each. On the same structures the error was 0.26 eV (77%) in HSE06-D3(BJ), 0.21 eV (62%) in rev-vdW-DF2, 0.19 eV (57%) in RPBE. An apparent activation energy of sticking is only a rough measure of the saddle's energy from the gas. RPBE has no dispersion term, so can put a state that dispersion binds, as it does a large adsorbed molecule, far too high. The methods' agreement is therefore also counted without it."], "members": [{"member": "at the two atoms of one dimer (bare Ge and bare Ge)", "note": "Its own record lists a doubt.", "r²SCAN+rVV10": -1.66, "HSE06-D3(BJ)": -1.72, "rev-vdW-DF2": -1.34, "RPBE": -0.93}, {"member": "at the two atoms of one dimer (bare Si and bare As)", "note": "Its own record lists a doubt. The program warned of one of its states in HSE06-D3(BJ).", "r²SCAN+rVV10": -1.09, "HSE06-D3(BJ)": -1.17, "rev-vdW-DF2": -1.0, "RPBE": -0.6}, {"member": "at the two atoms of one dimer (bare Si and bare C)", "note": "Its own record lists a doubt.", "r²SCAN+rVV10": -2.53, "HSE06-D3(BJ)": -2.67, "rev-vdW-DF2": -2.31, "RPBE": -1.95}, {"member": "at the two atoms of one dimer (bare Si and bare Ga)", "note": "Its own record lists a doubt. Its reaction energy is for the product in which PH₂ goes to the Ga atom and H to the Si atom, and its other values are for a path on which PH₂ goes to the Si atom and H to the Ga atom.", "r²SCAN+rVV10": -1.54, "HSE06-D3(BJ)": -1.57, "rev-vdW-DF2": -1.39, "RPBE": -1.06}, {"member": "at the two atoms of one dimer (bare Si and bare Ge)", "r²SCAN+rVV10": -1.95, "HSE06-D3(BJ)": -2.0, "rev-vdW-DF2": -1.65, "RPBE": -1.24}, {"member": "at the two atoms of one dimer (bare Si and bare P)", "note": "Its own record lists a doubt. The program warned of one of its states in HSE06-D3(BJ).", "r²SCAN+rVV10": -1.49, "HSE06-D3(BJ)": -1.57, "rev-vdW-DF2": -1.41, "RPBE": -1.0}, {"member": "at the two atoms of one dimer (bare Si and bare Sb)", "note": "Its own record lists a doubt. Its reaction energy is for the product in which PH₂ goes to the Sb atom and H to the Si atom, and its other values are for a path on which PH₂ goes to the Si atom and H to the Sb atom.", "r²SCAN+rVV10": -0.74, "HSE06-D3(BJ)": -0.84, "rev-vdW-DF2": -0.61, "RPBE": -0.24}, {"member": "at the two atoms of one dimer (bare Si and bare Si)", "r²SCAN+rVV10": -2.39, "HSE06-D3(BJ)": -2.42, "rev-vdW-DF2": -2.14, "RPBE": -1.74}, {"member": "at the two atoms of one dimer (bare Si and bare Sn)", "note": "Its own record lists a doubt. Its reaction energy is for the product in which PH₂ goes to the Sn atom and H to the Si atom, and its other values are for a path on which PH₂ goes to the Si atom and H to the Sn atom.", "r²SCAN+rVV10": -1.7, "HSE06-D3(BJ)": -1.71, "rev-vdW-DF2": -1.41, "RPBE": -1.09}], "agreement": {"margin": 0.03, "all methods but RPBE": {"on_each_member's_sign": {"agree": 9, "disagree": 0}, "on_each_pair's_order": {"agree": 30, "disagree": 2, "too_close_to_tell": 4}}, "all methods": {"on_each_member's_sign": {"agree": 9, "disagree": 0}, "on_each_pair's_order": {"agree": 30, "disagree": 2, "too_close_to_tell": 4}}, "HSE06-D3(BJ) against r²SCAN+rVV10": {"on_each_member's_sign": {"agree": 9, "disagree": 0}, "on_each_pair's_order": {"agree": 34, "disagree": 0, "too_close_to_tell": 2}, "mean_difference": -0.0644, "mean_absolute_difference_as_percent_of_the_mean_size": 3.8, "mean_absolute_difference_in_changes_between_members_as_percent_of_their_mean_size": 7.1}, "rev-vdW-DF2 against r²SCAN+rVV10": {"on_each_member's_sign": {"agree": 9, "disagree": 0}, "on_each_pair's_order": {"agree": 31, "disagree": 2, "too_close_to_tell": 3}, "mean_difference": 0.203, "mean_absolute_difference_as_percent_of_the_mean_size": 12.1, "mean_absolute_difference_in_changes_between_members_as_percent_of_their_mean_size": 16.6}, "RPBE against r²SCAN+rVV10": {"on_each_member's_sign": {"agree": 9, "disagree": 0}, "on_each_pair's_order": {"agree": 33, "disagree": 2, "too_close_to_tell": 1}, "mean_difference": 0.582, "mean_absolute_difference_as_percent_of_the_mean_size": 34.7, "mean_absolute_difference_in_changes_between_members_as_percent_of_their_mean_size": 17.2}}}]}